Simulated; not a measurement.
{"formula": "ZrTe", "space_group": "P-6m2", "property": "electron–phonon coupling and superconductivity", "method": {"name": "An attempt at harmonic phonons and their coupling to the electrons by linear response in r²SCAN, without spin–orbit coupling, and then at the isotropic Eliashberg equations, with an assumed μ* of 0.13, the conventional value (arXiv:cond-mat/9604124), which we take at the phonons' root mean square energy", "program": "dft"}, "notes": ["The DFT code relaxed the crystal again in r²SCAN, where its volume is the same. Linear response gave its harmonic phonons and their coupling to the electrons, on a mesh that stands for a supercell 12 Å wide. The electrons' smearing of 0.4 eV, with which the phonons were calculated, can hide a weak charge-density wave. For the sums over the Fermi surface, the phonons and their coupling were interpolated onto a much denser mesh."], "caution": "Some of these results are doubtful; see the notes after them.", "structure": {"cell": {"a": 3.806, "c": 3.869}, "sites": [["Zr", "1a", 0, 0, 0], ["Te", "1d", "1/3", "2/3", 0.5]], "relaxed_in": "r²SCAN", "starting_structure": "a measured one from the Crystallography Open Database"}, "values": {"electron_phonon_coupling_lambda": null, "superconducting_temperature_K": null}, "ground_state": {"method": "r²SCAN", "program": "dft", "energy_above_hull_meV_per_atom": 0, "magnetic_order": "none"}, "notes_on_the_results": {"notes": ["No value is given. It is a semimetal or a poor metal, with a plasma energy of 1.0 eV in r²SCAN, whose few carriers depend too much on the functional and the mesh.", "The run's numbers follow all the same. They may be far off.", "Coupling: λ = 0.04, with 0.13 states per eV per atom at r²SCAN's Fermi level. The phonons that couple have a logarithmic mean of 6.8 meV and a root mean square of 14.1 meV, so λ⟨ω²⟩ = 7 meV². That product goes inversely as the mass of the atoms that move, so it weighs light atoms most, and compares the strength of scattering only between crystals of like masses. The highest phonon is 27.2 meV.", "Phonons under 6.4 meV give half of λ. By wavevector, the 1% of the zone that couples most strongly gives half. The three lowest of the 6 branches give 73%. By the atoms that move, Zr gives 0.02 and Te gives 0.02.", "Transition: the isotropic Eliashberg equations give none down to 0.1 K with an assumed repulsion of μ* = 0.13, or even 0.10.", "The coupling makes the electrons 1 + λ = 1.04 times as heavy, and with that their heat capacity over the temperature is γ = 0.66 mJ/(mol K²) per formula unit. The bands alone give a plasma energy of E = 1.0 eV and a Fermi speed of v = 0.27 × 10⁶ m/s, in the mean over directions. With no isotropic transition, no gap, penetration depth or coherence length is given.", "With an eighth of the points on the mesh for the Fermi surface, λ comes out 7% lower. That is usually mostly the coarser mesh's own error, and no error bar. The full mesh's density of states is within 3% of the converged one. The phonons' own mesh wasn't refined. At q = (0, 0, 0.5) and q = (0.5, 0, 0.5) in the reciprocal axes of the cell that is given, where a distortion would double the primitive cell, the phonons are merely interpolated, so an instability there could be missed.", "The remaining notes are on the crystal's structure and ground state.", "The ground state's bands, in r²SCAN, touch or overlap only slightly, and that functional can close a real gap."], "on_the_method": {"known_error": "In our tests on 39 superconductors it gave 0.3 to 5.5 times the measured transition temperature, and typically 1.3 times, on 20 its λ was typically 1.5 times the value inferred from experiment, and a few metals that hardly superconduct, or don't, got transitions of up to 12 K. Those runs had passed the checks that this one failed."}}, "run_times": {"this_property": ["r²SCAN single point (2 atoms, 6×6×6 k-mesh): 5 s on 4 vCPUs (AMD EPYC).", "r²SCAN relaxation, 2 runs (2 atoms): 11 s (13×13×13 k-mesh, 3 steps) and 14 s (5,100 k-points, 2 steps) on 4 vCPUs (AMD EPYC).", "r²SCAN DFPT electron–phonon coupling with its ground state, Boltzmann resistivity and Eliashberg equations (2 atoms, 1,296 k-points, 48-point q-mesh, 48,000-point fine k- and q-mesh): 11 min on 16 vCPUs (AMD EPYC).", "Together these used 2.9 vCPU-hours."]}}